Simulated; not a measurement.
{"material": "Zn(0001) on TiO₂-ended BaTiO₃(001) (cubic perovskite structure)", "family": "metal films on oxides and halides", "design": {"metal": "Zn(0001)", "substrate": "BaTiO3(001):TiO2"}, "interface": "Zn(0001) on TiO₂-ended BaTiO₃(001) (cubic perovskite structure)", "metal_structure": "hcp", "model": "A clean film on a clean face, at 0 K. It is strained to a common cell with at least six of its atoms to a layer, and never to a smaller one or a multiple of that, even where the two lattices match, so it usually meets the face at many different sites. The work of adhesion is the work to part them, or twice the metal's surface energy if that is less. The contact angle follows from it by the Young–Dupré equation.", "method": "r²SCAN+rVV10 with PAW at 450 eV, in the DFT code. The learned potential PET-MAD searched for the face's reconstruction and the film's placing, and DFT relaxed the lowest that it found, with the ceramic's lower half held and the film's outer layers rigid. There is no dipole correction. The metal's surface energy is for the film's own strain, by r²SCAN+rVV10, with its own PAW datasets and a smooth cutoff centred on 360 eV. The crystal was strained in the plane as the film is, and its planes' spacing was relaxed. A slab of eight such planes, with one cell in the plane and so no room to reconstruct, was relaxed along its normal, and counted from that crystal. Left free, its planes had moved sideways by under 0.5 Å. With no strain that method gives 0.58 J/m², against 0.58 at 450 eV in the DFT code. Each material's crystal, the ceramic's surface energy and an insulator's band edges were calculated once beforehand, and aren't among this design's timed runs. The crystals and edges are from the DFT code, and a surface energy whose method isn't given above is from the DFT code.", "check_against_measurements": {"summary": "The work of adhesion was compared with published wetting, mostly read at second hand (Harding 1970, Ogino 1973, Li 1992, Gladkikh 2015, and others). Nearly all is of liquid drops, whose works were divided by 0.78, the median ratio of the liquids' measured tensions to the calculated surface energies. On 46 pairs, changes were 0.73 J/m² off, against 0.84 for predicting none, but changes of substrate alone were no better than predicting none, and Fe, Co and Ni on silica came out about 1 J/m² too low. So the least change is supported only for a change of metal. A single contact angle, fitted to all pairs, does better, at 0.60. Pairs that reacted in the laboratory were left out, though some are allowed here, such as Ti on MgO. The angle was not scored, and the height and the barrier are unchecked. Three pairs that were found later, on Y₂O₃ and BaTiO₃, were missed by 0.4 to 0.6 J/m², and leave those figures nearly as they are. Only 16 of the listed crystals were compared, so the rest are unchecked, as are films of Sb, Bi and compounds.", "properties": {"work of adhesion": {"bar": "missed, with an error in a change of 0.73 J/m² where at most 0.45 was allowed, and 73% of signs right where 80% were needed", "least_change_taken_as_resolved": "0.8 J/m²"}}, "failed": {"a work of adhesion's change between two substrates": "an error in a change of 0.68 J/m², against a bar of 0.45 and 0.60 for predicting no change"}}, "warnings": ["A barrier below about 1 eV may be no barrier at all, since r²SCAN's Fermi level stops near its own conduction edge, which lies up to 0.8 eV below HSE06's.", "There is no Hubbard U, and no spin unless the metal is a magnet, so electrons that pass to the oxide's cations are poorly described."], "caution": "Some of these results are doubtful; see the notes after them.", "work_of_adhesion_J_per_m2": 0.74, "work_to_part_J_per_m2": 0.74, "work_to_part_before_sides_relax_J_per_m2": 1.19, "work_to_part_by_PET_MAD_J_per_m2": 0.53, "given_back_as_sides_relax_J_per_m2": {"film": 0.25, "ceramic": 0.2}, "contact_angle_degrees": 86, "metal_surface_energy_J_per_m2": 0.69, "ceramic_surface_energy_mean_of_both_faces_J_per_m2": 1.28, "first_layer_above_highest_ceramic_atom_angstrom": 2.41, "first_layer_to_nearest_ceramic_atom": {"Zn–Ba": {"least_angstrom": 4.21, "mean_angstrom": 4.79, "film_atoms": 15, "film_atoms_near_the_least": 6, "near_means_within_angstrom": 0.35}, "Zn–O": {"least_angstrom": 2.08, "mean_angstrom": 2.73, "film_atoms": 15, "film_atoms_near_the_least": 7, "near_means_within_angstrom": 0.35}, "Zn–Ti": {"least_angstrom": 2.95, "mean_angstrom": 3.12, "film_atoms": 15, "film_atoms_near_the_least": 13, "near_means_within_angstrom": 0.35}}, "in_the_top_angstrom_of_a_cell_of_the_bare_face": "2 O and 1 Ti", "area_angstrom2": 95.2, "film_principal_strains": [0.0541, 0.0143], "angle_as_laid_between_film_shortest_in_plane_bond_and_face_shortest_repeat_degrees": 0.0, "k_mesh": [4, 2, 1], "electron_barrier_with_HSE06_edges_eV": 0.02, "ceramic_HSE06_gap_on_its_mesh_eV": 3.25, "barrier_range_over_the_middle_atoms_eV": 0.45, "barrier_definition": "The bulk's HSE06 conduction edge, lined up on the electrostatic potential at the slab's middle atoms, less the slab's r²SCAN+rVV10 Fermi level. The range is the span of those atoms' line-ups. That span is between single sites of a thin, relaxed slab, and isn't the mean's error. In 173 test designs the innermost atoms alone moved the mean by at most about 0.25 eV.", "bulk_HSE06_and_r2SCAN_edges_seconds_on_16_CPUs": 14, "structure_relaxed_by_PET_MAD": {"cell_angstrom": [[-7.965, 0.0, 0.0], [-3.982, -11.947, 0.0], [0.0, 0.0, 30.742]], "elements": ["Ba", "Ba", "Ba", "Ba", "Ba", "Ba", "O", "O", "O", "O", "O", "O", "Ti", "Ti", "Ti", "Ti", "Ti", "Ti", "O", "O", "O", "O", "O", "O", "O", "O", "O", "O", "O", "O", "Ba", "Ba", "Ba", "Ba", "Ba", "Ba", "O", "O", "O", "O", "O", "O", "Ti", "Ti", "Ti", "Ti", "Ti", "Ti", "O", "O", "O", "O", "O", "O", "O", "O", "O", "O", "O", "O", "Ba", "Ba", "Ba", "Ba", "Ba", "Ba", "O", "O", "O", "O", "O", "O", "Ti", "Ti", "Ti", "Ti", "Ti", "Ti", "O", "O", "O", "O", "O", "O", "O", "O", "O", "O", "O", "O", "Zn", "Zn", "Zn", "Zn", "Zn", "Zn", "Zn", "Zn", "Zn", "Zn", "Zn", "Zn", "Zn", "Zn", "Zn", "Zn", "Zn", "Zn", "Zn", "Zn", "Zn", "Zn", "Zn", "Zn", "Zn", "Zn", "Zn", "Zn", "Zn", "Zn", "Zn", "Zn", "Zn", "Zn", "Zn", "Zn", "Zn", "Zn", "Zn", "Zn", "Zn", "Zn", "Zn", "Zn", "Zn", "Zn", "Zn", "Zn", "Zn", "Zn", "Zn", "Zn", "Zn", "Zn", "Zn", "Zn", "Zn", "Zn", "Zn", "Zn"], "positions_angstrom": [[-7.959, -7.958, 5.522], [-7.959, -3.975, 5.522], [-3.976, -7.958, 5.522], [-3.976, -3.975, 5.522], [-7.959, -11.94, 5.522], [-11.941, -11.94, 5.522], [-5.978, -5.978, 5.5], [-5.978, -1.995, 5.5], [-1.995, -5.978, 5.5], [-1.995, -1.995, 5.5], [-5.978, -9.96, 5.5], [-9.96, -9.96, 5.5], [-5.96, -5.959, 7.386], [-5.96, -1.977, 7.386], [-9.943, -5.959, 7.386], [-1.978, -1.977, 7.386], [-5.96, -9.942, 7.386], [-9.943, -9.942, 7.386], [-7.972, -5.978, 7.413], [-7.972, -1.995, 7.413], [-3.99, -5.978, 7.413], [-3.99, -1.995, 7.413], [-7.972, -9.96, 7.413], [-3.99, -9.96, 7.413], [-5.978, -7.973, 7.413], [-5.978, -3.99, 7.413], [-9.96, -7.973, 7.413], [-1.995, -3.99, 7.413], [-1.995, -0.008, 7.413], [-5.978, -0.008, 7.413], [-7.965, -7.965, 9.457], [-7.965, -3.982, 9.457], [-3.982, -7.965, 9.457], [-3.982, -3.982, 9.457], [-3.982, 0.0, 9.457], [0.0, 0.0, 9.457], [-5.974, -5.974, 9.457], [-5.974, -1.991, 9.457], [-1.991, -5.974, 9.457], [-1.991, -1.991, 9.457], [-5.974, -9.956, 9.457], [-9.956, -9.956, 9.457], [-5.926, -6.024, 11.379], [-5.924, -2.045, 11.381], [-1.948, -6.022, 11.388], [-1.95, -2.043, 11.383], [-5.923, -10.026, 11.388], [-9.904, -10.026, 11.376], [-8.006, -5.936, 11.456], [-8.008, -1.961, 11.48], [-4.024, -5.935, 11.447], [-4.025, -1.957, 11.481], [-8.01, -9.946, 11.45], [-4.025, -9.941, 11.462], [-5.993, -7.912, 11.455], [-5.995, -3.918, 11.468], [-9.975, -7.914, 11.456], [-2.016, -3.916, 11.468], [-2.012, 0.04, 11.467], [-5.999, 0.04, 11.468], [-7.955, -7.992, 13.422], [-7.958, -3.992, 13.484], [-3.967, -7.954, 13.429], [-3.969, -3.992, 13.529], [-3.968, -0.015, 13.542], [-7.949, -0.019, 13.494], [-5.98, -5.923, 13.471], [-5.983, -1.969, 13.56], [-2.03, -5.913, 13.465], [-2.029, -1.96, 13.56], [-6.012, -9.961, 13.483], [-9.956, -9.956, 13.486], [-5.984, -6.108, 15.337], [-5.954, -2.075, 15.429], [-9.852, -6.086, 15.347], [-1.881, -2.042, 15.433], [-5.841, -9.936, 15.364], [-9.945, -9.938, 15.352], [-8.01, -5.972, 15.402], [-8.028, -1.928, 15.496], [-4.068, -6.006, 15.519], [-4.079, -1.965, 15.604], [-8.059, -9.752, 15.575], [-4.032, -9.888, 15.427], [-6.014, -7.927, 15.382], [-6.007, -3.935, 15.579], [-10.014, -7.896, 15.38], [-2.055, -3.926, 15.576], [-6.083, -11.829, 15.581], [-9.942, -11.815, 15.581], [-11.959, -6.3, 17.547], [-6.562, -6.768, 18.347], [-5.722, -9.433, 18.419], [-9.445, -6.774, 18.357], [-7.988, -8.813, 17.359], [-6.547, -11.726, 17.59], [-10.302, -9.427, 18.405], [-9.504, -11.745, 17.625], [-8.003, -13.875, 17.724], [-12.002, -11.485, 18.482], [-10.64, -13.929, 18.458], [-9.625, -16.194, 17.659], [-13.369, -13.914, 18.483], [-12.016, -16.267, 18.544], [-14.387, -16.154, 17.614], [-5.318, -5.869, 20.665], [-8.006, -6.036, 20.545], [-6.627, -8.353, 20.632], [-10.695, -5.869, 20.666], [-9.395, -8.358, 20.632], [-8.002, -10.843, 19.752], [-11.988, -7.905, 19.624], [-10.594, -10.714, 20.679], [-9.288, -13.135, 20.639], [-13.389, -10.713, 20.685], [-11.986, -13.117, 20.612], [-10.558, -15.519, 20.645], [-6.736, -13.128, 20.65], [-13.425, -15.513, 20.657], [-8.004, -15.558, 19.777], [-11.994, -6.751, 22.872], [-6.684, -6.751, 22.872], [-5.356, -9.14, 22.872], [-9.339, -6.751, 22.872], [-8.011, -9.14, 22.872], [-6.684, -11.53, 22.872], [-10.666, -9.14, 22.872], [-9.339, -11.53, 22.872], [-8.011, -13.919, 22.872], [-11.994, -11.53, 22.872], [-10.666, -13.919, 22.872], [-9.339, -16.309, 22.872], [-13.321, -13.919, 22.872], [-11.994, -16.309, 22.872], [-14.649, -16.309, 22.872], [-5.356, -5.954, 25.242], [-8.011, -5.954, 25.242], [-6.684, -8.344, 25.242], [-10.666, -5.954, 25.242], [-9.339, -8.344, 25.242], [-8.011, -10.733, 25.242], [-11.994, -8.344, 25.242], [-10.666, -10.733, 25.242], [-9.339, -13.123, 25.242], [-13.321, -10.733, 25.242], [-11.994, -13.123, 25.242], [-10.666, -15.512, 25.242], [-6.684, -13.123, 25.242], [-13.321, -15.512, 25.242], [-8.011, -15.512, 25.242]]}, "structure_relaxed_by_DFT": {"cell_angstrom": [[-7.965, 0.0, 0.0], [-3.982, -11.947, 0.0], [0.0, 0.0, 30.742]], "elements": ["Ba", "Ba", "Ba", "Ba", "Ba", "Ba", "O", "O", "O", "O", "O", "O", "Ti", "Ti", "Ti", "Ti", "Ti", "Ti", "O", "O", "O", "O", "O", "O", "O", "O", "O", "O", "O", "O", "Ba", "Ba", "Ba", "Ba", "Ba", "Ba", "O", "O", "O", "O", "O", "O", "Ti", "Ti", "Ti", "Ti", "Ti", "Ti", "O", "O", "O", "O", "O", "O", "O", "O", "O", "O", "O", "O", "Ba", "Ba", "Ba", "Ba", "Ba", "Ba", "O", "O", "O", "O", "O", "O", "Ti", "Ti", "Ti", "Ti", "Ti", "Ti", "O", "O", "O", "O", "O", "O", "O", "O", "O", "O", "O", "O", "Zn", "Zn", "Zn", "Zn", "Zn", "Zn", "Zn", "Zn", "Zn", "Zn", "Zn", "Zn", "Zn", "Zn", "Zn", "Zn", "Zn", "Zn", "Zn", "Zn", "Zn", "Zn", "Zn", "Zn", "Zn", "Zn", "Zn", "Zn", "Zn", "Zn", "Zn", "Zn", "Zn", "Zn", "Zn", "Zn", "Zn", "Zn", "Zn", "Zn", "Zn", "Zn", "Zn", "Zn", "Zn", "Zn", "Zn", "Zn", "Zn", "Zn", "Zn", "Zn", "Zn", "Zn", "Zn", "Zn", "Zn", "Zn", "Zn", "Zn"], "positions_angstrom": [[-7.959, -7.958, 5.522], [-7.959, -3.975, 5.522], [-3.976, -7.958, 5.522], [-3.976, -3.975, 5.522], [-7.959, -11.94, 5.522], [-11.941, -11.94, 5.522], [-5.978, -5.978, 5.5], [-5.978, -1.995, 5.5], [-1.995, -5.978, 5.5], [-1.995, -1.995, 5.5], [-5.978, -9.96, 5.5], [-9.96, -9.96, 5.5], [-5.96, -5.959, 7.386], [-5.96, -1.977, 7.386], [-9.943, -5.959, 7.386], [-1.978, -1.977, 7.386], [-5.96, -9.942, 7.386], [-9.943, -9.942, 7.386], [-7.972, -5.978, 7.413], [-7.972, -1.995, 7.413], [-3.99, -5.978, 7.413], [-3.99, -1.995, 7.413], [-7.972, -9.96, 7.413], [-3.99, -9.96, 7.413], [-5.978, -7.973, 7.413], [-5.978, -3.99, 7.413], [-9.96, -7.973, 7.413], [-1.995, -3.99, 7.413], [-1.995, -0.008, 7.413], [-5.978, -0.008, 7.413], [-7.965, -7.965, 9.457], [-7.965, -3.982, 9.457], [-3.982, -7.965, 9.457], [-3.982, -3.982, 9.457], [-3.982, 0.0, 9.457], [0.0, 0.0, 9.457], [-5.974, -5.974, 9.457], [-5.974, -1.991, 9.457], [-1.991, -5.974, 9.457], [-1.991, -1.991, 9.457], [-5.974, -9.956, 9.457], [-9.956, -9.956, 9.457], [-5.936, -6.002, 11.373], [-5.934, -2.023, 11.374], [-1.959, -5.999, 11.376], [-1.959, -2.021, 11.375], [-5.941, -10.001, 11.378], [-9.92, -9.999, 11.372], [-7.994, -5.956, 11.446], [-7.998, -1.98, 11.464], [-4.012, -5.952, 11.432], [-4.015, -1.98, 11.463], [-7.994, -9.96, 11.432], [-4.011, -9.956, 11.445], [-5.985, -7.938, 11.442], [-5.99, -3.948, 11.451], [-9.969, -7.938, 11.442], [-2.006, -3.946, 11.45], [-2.005, 0.012, 11.45], [-5.991, 0.013, 11.452], [-7.956, -7.992, 13.41], [-7.955, -4.0, 13.46], [-3.966, -7.965, 13.414], [-3.972, -3.998, 13.497], [-3.975, -0.018, 13.507], [-7.949, -0.024, 13.469], [-5.968, -5.928, 13.451], [-5.985, -1.976, 13.524], [-2.04, -5.917, 13.447], [-2.035, -1.97, 13.522], [-6.017, -9.972, 13.448], [-9.956, -9.962, 13.45], [-5.956, -6.114, 15.311], [-5.945, -2.094, 15.386], [-9.855, -6.087, 15.311], [-1.893, -2.057, 15.381], [-5.86, -9.964, 15.316], [-9.938, -9.965, 15.317], [-8.014, -5.961, 15.367], [-8.031, -1.96, 15.429], [-4.067, -6.043, 15.532], [-4.072, -1.953, 15.549], [-8.046, -9.79, 15.512], [-4.034, -9.908, 15.366], [-6.014, -7.933, 15.333], [-5.972, -3.946, 15.534], [-10.003, -7.899, 15.341], [-2.086, -3.936, 15.537], [-6.078, -11.846, 15.549], [-9.938, -11.824, 15.547], [-11.969, -6.475, 17.629], [-6.644, -6.758, 18.215], [-5.512, -9.312, 18.216], [-9.346, -6.733, 18.229], [-7.993, -9.091, 17.47], [-6.632, -11.658, 17.617], [-10.511, -9.298, 18.192], [-9.416, -11.674, 17.659], [-8.0, -13.888, 17.693], [-12.001, -11.566, 18.252], [-10.656, -13.934, 18.287], [-9.476, -16.207, 17.7], [-13.358, -13.92, 18.32], [-12.024, -16.274, 18.238], [-14.554, -16.155, 17.622], [-5.32, -5.895, 20.402], [-8.001, -5.972, 20.378], [-6.693, -8.37, 20.401], [-10.686, -5.888, 20.407], [-9.319, -8.378, 20.398], [-8.013, -10.749, 20.083], [-11.983, -8.169, 20.018], [-10.638, -10.742, 20.422], [-9.299, -13.124, 20.409], [-13.353, -10.754, 20.427], [-11.991, -13.132, 20.424], [-10.635, -15.552, 20.39], [-6.733, -13.105, 20.422], [-13.366, -15.538, 20.405], [-8.018, -15.463, 20.171], [-11.99, -6.752, 22.612], [-6.68, -6.752, 22.612], [-5.352, -9.142, 22.612], [-9.335, -6.752, 22.612], [-8.007, -9.142, 22.612], [-6.68, -11.531, 22.612], [-10.662, -9.142, 22.612], [-9.335, -11.531, 22.612], [-8.007, -13.92, 22.612], [-11.99, -11.531, 22.612], [-10.662, -13.92, 22.612], [-9.335, -16.31, 22.612], [-13.317, -13.92, 22.612], [-11.99, -16.31, 22.612], [-14.645, -16.31, 22.612], [-5.352, -5.956, 24.982], [-8.007, -5.956, 24.982], [-6.68, -8.345, 24.982], [-10.662, -5.956, 24.982], [-9.335, -8.345, 24.982], [-8.007, -10.734, 24.982], [-11.99, -8.345, 24.982], [-10.662, -10.734, 24.982], [-9.335, -13.124, 24.982], [-13.317, -10.734, 24.982], [-11.99, -13.124, 24.982], [-10.662, -15.513, 24.982], [-6.68, -13.124, 24.982], [-13.317, -15.513, 24.982], [-8.007, -15.513, 24.982]]}, "notes_on_the_results": {"warnings": ["To fit the cell, the film's area is enlarged by over 5%. The metal's surface energy is that strained film's. The comparison with measurements used unstrained ones, so it doesn't test this one.", "The work to part, the contact angle and any cap on the work of adhesion are the strained film's too. A thick film or a drop would shed the strain, and its values would need a less strained cell."]}, "run_times": ["search of a film's placings with PET-MAD (150 atoms): 212 s on 16 vCPUs (AMD EPYC).", "r²SCAN+rVV10 relaxation of a slab, 5 runs (60 to 150 atoms): 92 to 1,853 s each on 16 vCPUs (AMD EPYC, Intel Xeon).", "r²SCAN+rVV10 levels of a slab (150 atoms): 113 s on 16 vCPUs (AMD EPYC).", "r²SCAN+rVV10 relaxation of a metal's crystal and slab, 4 runs (2 atoms): 11 to 42 s each on 16 vCPUs (AMD EPYC, Intel Xeon)."]}